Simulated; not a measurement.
{"formula": "C2H6P2S6", "space_group": "P2_1/c", "property": "orbital make-up of the electronic states", "method": {"name": "r²SCAN+rVV10, with Löwdin's projections of the states", "program": "our DFT code", "known_error": "In our tests on 61 crystals, our DFT code and VASP agreed within 0.05 eV on a centre and 1 point on a share nine times in ten, but another choice of orbitals often changes a share by 10 to 60% of itself, and typically moves a centre by 0.1 eV, or by 0.3 for an early metal's d and 0.7 for a metal's p."}, "notes": ["Our DFT code projects the states on free atoms' orbitals, made orthogonal by Löwdin's method, and our own script averages over energy, so counts and shares are approximate.", "A shell's centre is the mean energy of the middle 80% of its filled states, over all its element's atoms, and its marks are the means around their 10% and 90% points. Its count includes its share of the bonds, so a formally empty shell has one too.", "Energies are from the valence-band top, and states are counted down to −12 eV, or −17 for C 2p, P 3p and S 3p. A shell may have gaps between its marks, so its centre is a mean and needn't be a level. Weight in a distant band can pull a mark far out, and the centre too.", "The shares of the highest filled and the lowest empty state are means over any states that are degenerate with them. Those within 0.3 eV can differ, since a flatter band nearby can outweigh that state.", "The rest of the states lies in shells that aren't named, such as most elements' outer s, or in no orbital, as between the atoms.", "The remaining notes are on the crystal's structure and ground state.", "In a crystal of molecules, the gap in r²SCAN+rVV10 was typically 35 to 45% narrower than by G₀W₀ in our tests."], "values": {"filled_shells": {"C 2p": {"electrons_per_atom": 3.4, "centre_eV": -5.29, "lower_mark_eV": -7.8, "upper_mark_eV": -3.3}, "H 1s": {"electrons_per_atom": 0.7, "centre_eV": -5.94, "lower_mark_eV": -11.3, "upper_mark_eV": -2.9}, "P 3p": {"electrons_per_atom": 2.8, "centre_eV": null, "lower_mark_eV": null, "upper_mark_eV": -2.9}, "S 3p": {"electrons_per_atom": 4.4, "centre_eV": -2.55, "lower_mark_eV": -7.2, "upper_mark_eV": -0.4}}, "shares_within_0.3_eV_of_the_valence_band_top_percent": {"S 3p": 95, "H 1s": 1, "P 3p": 1, "C 2p": 1, "the rest": 3}, "shares_within_0.3_eV_of_the_conduction_band_bottom_percent": {"S 3p": 54, "P 3p": 18, "C 2p": 1, "the rest": 27}, "shares_of_the_highest_filled_state_percent": {"S 3p": 95, "P 3p": 1, "the rest": 3}, "shares_of_the_lowest_empty_state_percent": {"S 3p": 51, "P 3p": 22, "C 2p": 1, "the rest": 26}}, "structure": {"cell": {"a": 8.619, "b": 8.121, "c": 7.65, "beta": 110.29}, "sites": [["C", "4e", 0.2036, 0.2299, 0.3821], ["H", "4e", 0.1111, 0.1574, 0.4156], ["H", "4e", 0.3216, 0.2215, 0.4969], ["H", "4e", 0.2161, 0.1852, 0.2535], ["P", "4e", 0.3389, 0.5826, 0.4368], ["S", "4e", 0.1278, 0.0601, 0.8544], ["S", "4e", 0.2668, 0.6901, 0.9096], ["S", "4e", 0.4997, -0.0003, 0.2027]], "relaxed_in": "r²SCAN+rVV10", "starting_structure": "a calculated one from the Materials Project"}, "ground_state": {"method": "r²SCAN+rVV10", "program": "our DFT code", "energy_above_hull_meV_per_atom": 13, "magnetic_order": "none"}, "notes_on_the_results": {"notes": ["Part of P 3p lies far down, among the s bands, which pull its lower mark down to −13.7 eV, and can pull its centre too, which comes out at −7.21 eV, so neither is given as a value."]}, "run_times": {"this_property": ["Our DFT code, r²SCAN+rVV10 single point with density of states (32 atoms, 36 k-points, 392-point k-mesh for the density of states): 44 s on 16 vCPUs (AMD EPYC)."]}}